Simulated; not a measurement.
{"formula": "SrCN2", "space_group": "R-3m", "property": "lattice thermal conductivity", "of": {"temperature_K": 300}, "method": {"name": "the phonons' Boltzmann equation with three-phonon, four-phonon and isotope scattering, and wave-like tunnelling between branches, on forces from r²SCAN", "program": "The DFT code, and phono3py 4.13, with our own scripts for the force constants, the four-phonon rates and the isotopes' scattering", "known_error": "In our test of r²SCAN near 300 K on 44 crystals that are bonded in three dimensions, it lay typically 13% above single crystals' measured values and 50% above polycrystals', and one in ten was off by a factor of 2. Our first tests had four-phonon rates from the quartic constants alone. With this record's method, on r²SCAN's or r²SCAN+rVV10's forces from the DFT code, 68 crystals' conductivities near 300 K lay a median of 12% above their measured values, and missed them by a factor of 1.3 on average. Most of those have no molecular ion."}, "notes": ["The crystal is taken as perfectly ordered, and any mixing of its elements on one kind of site, as in a solid solution, would usually lower the conductivity, and greatly if their masses differ widely.", "The conductivity is a mean over directions, for the perfect lattice as it is at 0 K, whether or not that survives to this temperature.", "The force constants were fitted to the forces in 108 randomly displaced supercells, with Born charges found by perturbation theory with r²SCAN.", "The strongest bonds set the cubic forces' share, which says little of a loosely held atom.", "The carriers' medians are weighted by the heat that each mode carries, and that of the free path needn't be the product of the other two. These medians follow whichever modes still carry the heat, so more scattering can raise them.", "Branches are counted from the lowest at each wavevector.", "The phonons' mesh has 3,375 wavevectors, and a listed mode's share of the heat is that of all its equivalent wavevectors together. The modes nearest Γ also stand for the longer waves that the mesh misses, so their shares, and those of the lowest frequencies, depend on the mesh.", "Tunnelling between branches is in the conductivity, and is left out of the shares of the heat and of the medians.", "The grains' walls are taken to scatter every phonon. The values by axis within one grain have the bulk crystal's tunnelling.", "Wavevectors q are in the reciprocal axes of the conventional cell.", "The remaining notes are on the crystal's structure and ground state.", "The gap in r²SCAN is typically 20 to 30% too narrow, by our tests."], "caution": "Some of these results are doubtful; see the notes after them.", "values": {"conductivity_W_per_m_K": 13, "conductivity_by_axis_W_per_m_K": {"a": 14, "b": 14, "c": 11}, "isotopically_pure_conductivity_W_per_m_K": 13, "conductivity_in_100_nm_grains_W_per_m_K": 8.2, "conductivity_by_axis_within_one_100_nm_grain_W_per_m_K": {"a": 8.8, "b": 8.8, "c": 7.0}, "frequency_below_which_heat_is_carried_in_100_nm_grains_cm-1": {"50%": 75, "90%": 151}, "percent_of_heat_by_the_lowest_three_branches_in_100_nm_grains": 94, "lattice_thermal_diffusivity_mm2_per_s": 7.5, "isochoric_heat_capacity_MJ_per_m3_K": 1.69, "heat_carriers": {"median_free_path_nm": 37, "median_speed_km_per_s": 2.9, "median_lifetime_ps": 12, "percent_of_heat_capacity_that_carries_half_the_heat": 3.8}, "frequency_below_which_heat_is_carried_cm-1": {"50%": 62, "90%": 131}, "percent_of_heat_by_frequency_cm-1": {"0 to 20": 4, "20 to 40": 25, "40 to 60": 19, "60 to 80": 18, "80 to 100": 13, "100 to 120": 8, "120 to 140": 4, "140 to 160": 3, "160 to 180": 2, "over 180": 4}, "percent_of_heat_by_branch": {"1": 33, "2": 41, "3": 22, "4": 1, "5": 0, "6": 1, "7 to 12": 2}, "modes_that_carry_the_most_heat": [{"branch": 3, "at": "q = (1/15, 0, 0)", "equivalent_wavevectors": 6, "frequency_cm-1": 34, "speed_km_per_s": 5.2, "lifetime_ps": 66, "percent_of_heat": 3.5}, {"branch": 2, "at": "q = (1/15, 0, 1/5)", "equivalent_wavevectors": 6, "frequency_cm-1": 25, "speed_km_per_s": 3.5, "lifetime_ps": 110, "percent_of_heat": 2.0}, {"branch": 2, "at": "q = (1/15, 0, 0)", "equivalent_wavevectors": 6, "frequency_cm-1": 18, "speed_km_per_s": 2.8, "lifetime_ps": 130, "percent_of_heat": 1.9}, {"branch": 3, "at": "q = (0, 1/15, 1/5)", "equivalent_wavevectors": 6, "frequency_cm-1": 40, "speed_km_per_s": 5.1, "lifetime_ps": 39, "percent_of_heat": 1.6}, {"branch": 3, "at": "q = (1/15, 0, 1/5)", "equivalent_wavevectors": 6, "frequency_cm-1": 38, "speed_km_per_s": 4.9, "lifetime_ps": 41, "percent_of_heat": 1.5}, {"branch": 1, "at": "q = (1/15, 1/15, 1/5)", "equivalent_wavevectors": 12, "frequency_cm-1": 28, "speed_km_per_s": 4.3, "lifetime_ps": 27, "percent_of_heat": 1.2}, {"branch": 2, "at": "q = (1/15, 0, 2/5)", "equivalent_wavevectors": 6, "frequency_cm-1": 30, "speed_km_per_s": 4.0, "lifetime_ps": 60, "percent_of_heat": 1.2}, {"branch": 2, "at": "q = (0, 1/15, 1/5)", "equivalent_wavevectors": 6, "frequency_cm-1": 24, "speed_km_per_s": 3.7, "lifetime_ps": 52, "percent_of_heat": 1.1}], "heat_capacity_weighted_anharmonic_linewidth_percent_of_frequency": 1.9, "that_linewidth_without_four_phonon_scattering_percent": 0.8, "cubic_forces_at_classical_thermal_displacements_percent_of_harmonic": 17, "four_phonon_percent_of_heat_carrying_phonons_scattering": 11, "tunnelling_percent_of_conductivity": 1}, "structure": {"cell": {"a": 3.973, "c": 15.095}, "sites": [["Sr", "3a", 0, 0, 0], ["C", "3b", 0, 0, 0.5], ["N", "6c", 0, 0, 0.4185]], "relaxed_in": "r²SCAN", "starting_structure": "a measured one from the Crystallography Open Database"}, "ground_state": {"method": "r²SCAN", "program": "dft", "energy_above_hull_meV_per_atom": 0, "magnetic_order": "none"}, "notes_on_the_results": {"notes": ["The isotopes' scattering is by Tamura's formula, with each atom's density of modes from our own sum over 83,333 wavevectors, in place of phono3py's widths.", "The four-phonon rates are our own sum of the golden rule. Beside the quartic constants, their amplitude has the cubic ones in second order, which cancel much of the quartic term where stiff bonds swing. Here four-phonon scattering still gives much of the mean linewidth. Small errors in the fitted constants can spoil that cancellation, so the linewidth may be too high, and the conductivity too low.", "Resonances, which the three-phonon rates already count, are subtracted from the four-phonon ones, and a rate that then falls below zero is set to zero.", "The conductivity would be 16% higher without four-phonon scattering, and 10% lower in the relaxation-time approximation.", "Our own correction for the longest sound waves, which phono3py's mesh samples poorly, gives 7% of the conductivity.", "By the fitted force constants, the lowest optical mode at Γ is 205 cm⁻¹, moving the atoms mostly perpendicular to c, with 46% of its kinetic energy on N, 31% on Sr and 23% on C; and the lowest mode of the waves that double the cell, at q = (0, 0, 3/2), is 25 cm⁻¹, moving the atoms mostly perpendicular to c, with 74% of its kinetic energy on Sr and 26% on N. Under 40 cm⁻¹ the fit can be off by tens of cm⁻¹, and can hide a weak instability.", "A separate calculation of its harmonic spectrum, by frozen waves, found no imaginary mode at its own wavevectors."]}, "run_times": {"this_property": ["Drawing of randomly displaced supercells: 1 s on 4 vCPUs (Intel Xeon).", "r²SCAN single point, 108 runs: from 5 s (16 atoms, 9 k-points) to 19 s (28 atoms, 6 k-points) on 4 vCPUs (AMD EPYC), summing to 19 min.", "r²SCAN single point, 4 runs (32 atoms, 18 k-points): 7 to 16 s each on 16 vCPUs (AMD EPYC), summing to 41 s.", "r²SCAN DFPT permittivity and Born charges with their ground state (4 atoms, 196 k-points, further k-points of its own for the field's response): 9 s on 4 vCPUs (AMD EPYC).", "phono3py and our own script, phonon Boltzmann transport with three-phonon scattering and randomly sampled four-phonon processes, after a fit of force constants to given forces (4 atoms, 3,375 three-phonon q-points): 21 min on 16 vCPUs (AMD EPYC).", "Together these used 7.0 vCPU-hours."]}}